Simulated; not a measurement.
{"series": "Loss of H from HfHZ3 as a radical, in the gas", "what_changes": "the ligand Z, which stays", "about": "These values are gathered from the members' own records, and the series may have further members that aren't given here. A pair of members is compared in the methods that have both. The methods disagree on it if two put it in opposite orders, each by more than any stated margin, and it's otherwise too close to tell if one is within that margin. Signs are counted likewise. A percentage is null where the mean size is within the margin. Agreement between methods doesn't show that they're right.", "quantities": [{"quantity": "the reaction's enthalpy at 298 K, in kJ/mol", "methods_and_checks": ["Single points, in Gaussian bases, on PBE0-D3(BJ) structures, with shared vibrational and spin–orbit terms. CCSD(T) is in a triple-zeta basis, with MP2's correction to quadruple zeta. A member may never have been made. The check that follows covers only the members that are marked as within it. On 30 measured transition metals' bond enthalpies (nearly all to F, Cl or methyl, and none of them to Zr or Hf), ωB97M-V is off by a mean of 18 kJ/mol (4.8%), and passes the marks that were set beforehand."], "members": [{"member": "HfH4 (Z = H)", "ωB97M-V": 333.1, "PBE0-D3(BJ)": 318.0, "r²SCAN-D4": 320.9, "ωB97M(2)": 330.6, "CCSD(T)": 333.7}, {"member": "HfHCl3 (Z = Cl)", "ωB97M-V": 320.2, "PBE0-D3(BJ)": 305.9, "r²SCAN-D4": 309.4, "ωB97M(2)": 316.8, "CCSD(T)": 318.7}, {"member": "HfH(NMe2)3 (Z = NMe2, dimethylamido)", "ωB97M-V": 354.4, "PBE0-D3(BJ)": 332.0, "r²SCAN-D4": 334.7, "ωB97M(2)": 349.1, "CCSD(T)": 347.3}, {"member": "HfH(OMe)3 (Z = OMe, methoxo)", "ωB97M-V": 339.3, "PBE0-D3(BJ)": 319.9, "r²SCAN-D4": 321.8, "ωB97M(2)": 332.9, "CCSD(T)": 334.0}], "agreement": {"margin": 4.0, "all methods": {"on_each_member's_sign": {"agree": 4, "disagree": 0}, "on_each_pair's_order": {"agree": 5, "disagree": 0, "too_close_to_tell": 1}}, "PBE0-D3(BJ) against ωB97M-V": {"on_each_member's_sign": {"agree": 4, "disagree": 0}, "on_each_pair's_order": {"agree": 5, "disagree": 0, "too_close_to_tell": 1}, "mean_difference": -17.8, "mean_absolute_difference_as_percent_of_the_mean_size": 5.3, "mean_absolute_difference_in_changes_between_members_as_percent_of_their_mean_size": 26.3}, "r²SCAN-D4 against ωB97M-V": {"on_each_member's_sign": {"agree": 4, "disagree": 0}, "on_each_pair's_order": {"agree": 5, "disagree": 0, "too_close_to_tell": 1}, "mean_difference": -15.1, "mean_absolute_difference_as_percent_of_the_mean_size": 4.5, "mean_absolute_difference_in_changes_between_members_as_percent_of_their_mean_size": 29.4}, "ωB97M(2) against ωB97M-V": {"on_each_member's_sign": {"agree": 4, "disagree": 0}, "on_each_pair's_order": {"agree": 5, "disagree": 0, "too_close_to_tell": 1}, "mean_difference": -4.4, "mean_absolute_difference_as_percent_of_the_mean_size": 1.3, "mean_absolute_difference_in_changes_between_members_as_percent_of_their_mean_size": 12.5}, "CCSD(T) against ωB97M-V": {"on_each_member's_sign": {"agree": 4, "disagree": 0}, "on_each_pair's_order": {"agree": 5, "disagree": 0, "too_close_to_tell": 1}, "mean_difference": -3.33, "mean_absolute_difference_as_percent_of_the_mean_size": 1.1, "mean_absolute_difference_in_changes_between_members_as_percent_of_their_mean_size": 24.7}}}, {"quantity": "the length of the bond that breaks, in Å", "methods_and_checks": ["Relaxed in PBE0-D3(BJ), in the DFT code. On 33 measured gas-phase bond lengths, PBE0-D3(BJ) is off by a mean of 0.009 Å (0.5%), and passes the marks that were set beforehand."], "members": [{"member": "HfH4 (Z = H)", "PBE0-D3(BJ)": 1.832}, {"member": "HfHCl3 (Z = Cl)", "PBE0-D3(BJ)": 1.811}, {"member": "HfH(NMe2)3 (Z = NMe2, dimethylamido)", "PBE0-D3(BJ)": 1.872}, {"member": "HfH(OMe)3 (Z = OMe, methoxo)", "PBE0-D3(BJ)": 1.851}]}]}